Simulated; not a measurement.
{"formula": "CsCe2CuS4", "space_group": "Cmcm", "property": "effective masses", "method": {"name": "r²SCAN+rVV10 without spin–orbit coupling or phonons, as the bare bands' conductivity masses, averaged over each edge's carriers at 300 K", "program": "The DFT code and BoltzTraP2 26.3.1", "known_error": "We have no test on magnets or on bands as narrow as its holes', whose masses depend strongly on the functional, and whose real carriers often hop as small polarons."}, "notes": ["A carrier's mass is the harmonic mean over directions.", "The distance to the next band is the least at one k-point, among the states within 0.1 eV of the edge.", "A density-of-states mass is that of one band with both spins which would hold as many carriers.", "The moments are held in their order, which a real crystal may have lost at 300 K. Another order, even of nearly the same energy, can halve or double a heavy mass.", "Values are capped at 50 mₑ. A heavier mass is only rough, and the interpolation's noise can make it far too light.", "Coordinates of k are in the reciprocal axes of the conventional cell.", "The remaining notes are on the crystal's structure and ground state.", "r²SCAN leaves the 4f electron of trivalent Ce at the Fermi level, which can make an insulator a metal. A partly filled 4f shell has several states in r²SCAN, and a calculation can end in one that is up to 0.1 eV per atom above the lowest.", "Beside the open 4f shell of trivalent Ce, Eu or Yb, the gap in r²SCAN+rVV10 usually opens at the 4f levels, and was 4 to 8 times too narrow in our tests on five oxides.", "r²SCAN+rVV10 can choose the wrong magnetic order, or give one to a crystal that really has none."], "caution": "Some of these results are doubtful; see the notes after them.", "structure": {"cell": {"a": 4.126, "b": 14.438, "c": 14.072}, "sites": [["Cs", "4c", 0, 0.1024, 0.25], ["Ce", "8f", 0, 0.3656, 0.059], ["Cu", "4c", 0, 0.8308, 0.25], ["S", "4a", 0, 0, 0], ["S", "4c", 0, 0.4144, 0.25], ["S", "8f", 0, 0.2574, 0.6112]], "relaxed_in": "r²SCAN+rVV10", "starting_structure": "a calculated one, made by putting other elements into a structure from the Materials Project or the Crystallography Open Database and relaxing it with the learned potential PET-OMat"}, "values": {"electron_mass_mₑ": 1.2, "electron_masses_by_direction_mₑ": {"along a": 0.62, "along b": 1.2, "along c": 9.8}, "electron_density_of_states_mass_mₑ": 0.84, "effective_density_of_conduction_states_at_300_K_per_cm3": 1.9e+19, "conduction_bottom_at": "zone-boundary point k = (0, 1, 0)", "distance_to_the_next_conduction_band_of_its_spin_eV": 0.12, "distance_to_the_conduction_bottom_of_the_other_spin_eV": 0.11, "hole_mass_mₑ": "over 50", "hole_masses_by_direction_mₑ": {"along a": 27, "along b": "over 50", "along c": "over 50"}, "hole_density_of_states_mass_mₑ": 18, "effective_density_of_valence_states_at_300_K_per_cm3": 1.8e+21, "valence_top_at": "near k = (0.43, 0, 0)", "distance_to_the_next_valence_band_of_its_spin_eV": 0.0, "distance_to_the_valence_top_of_the_other_spin_eV": 0.02}, "ground_state": {"method": "r²SCAN+rVV10", "program": "dft", "energy_above_hull_meV_per_atom": 0, "magnetic_order": "ferrimagnetic", "kind_of_order_is_decided_in_this_method": false}, "notes_on_the_results": {"notes": ["Holes, whose edge lies at a point near k = (0.43, 0, 0): 26.8 mₑ along a, 120 along b and 8600 along c, with a harmonic mean of 65. Their density-of-states mass, that of one band with both spins which would hold as many carriers as all their valleys do, is 17.5 mₑ. At the edge's own wavevector, the next band of its spin lies 0.03 eV lower. Among the states within 0.1 eV of the edge, that vertical distance falls to zero. The other spin's edge lies about 0.02 eV lower.", "HSE06 puts the valence top at zone-boundary point k = (0, 1, 0.5), so the holes' masses may differ from these.", "The gap of these bands, 0.25 eV, is well under HSE06's, 1.92, so their edges may be other states than the real ones, or have other shapes.", "The conduction band may be cerium's 4f, which r²SCAN misplaces.", "The remaining notes are on the crystal's structure and ground state.", "The magnetic order is undecided, since the lowest states are too close to rank with confidence.", "The gap depends on the order: in r²SCAN+rVV10 and on the same k-points, another state, with opposed spins and no net moment, has a gap that is 0.10 eV wider."]}, "run_times": {"this_property": ["r²SCAN+rVV10 single point with band energies, 6 runs (16 atoms, 96 k-points, spin-polarised): from 2.6 min (bands at 53 k-points) to 9.1 min (bands at 320 k-points) on 16 vCPUs, summing to 37 min.", "BoltzTraP2, band interpolation and Boltzmann transport (16 atoms, 8 bands, 324 irreducible k-points): 4 s on 4 vCPUs (Intel Xeon).", "Together these used 9.9 vCPU-hours."]}}